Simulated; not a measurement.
{"material": "amorphous SiO₂/largely crystalline HfO₂ with an oxide layer of 75% Mo and 25% La", "family": "dipole layers between amorphous silica and largely crystalline hafnia", "design": {"dopant": "Mo", "codopant": "La", "share": 25}, "added_cations_1e14_per_cm2": {"La": 1.81, "Mo": 5.44}, "method": "Learned potentials made this structure. NEP89 quenched the two films, and PET-MAD relaxed them, and then, with every mass set to 25 u, melted the middle of the stack at 5000 K, held it at 3200 K for 4.5 ps, cooled it to 1400 K in 9 ps and then to 100 K, and relaxed it. r²SCAN at 500 eV (PAW, Γ point, dipole correction) then relaxed it for up to 12 steps, towards 0.12 eV/Å. Atoms tagged 0 stayed where the potentials put them, and those tagged 2 moved as one body. The undoped stacks' and crystalline oxides' values were calculated beforehand in the DFT code, with the same PAW files. A threshold shift is the vacuum step of a blank, which is the same stack with a layer of HfO₂, less this stack's.", "check_against_measurements": "This method missed its check: for six elements, differences between mean shifts were 0.32 V off, where 0.25 was allowed and predicting no change gives 0.44. That supports a large change's direction, and not its size. The other quantities are unchecked. No measured shift was compared for Mo.", "limits": "There is no silicon channel, gate metal or fixed charge, and the layer was put at the interface by hand. The potentials have no explicit long-range electrostatics. PET-MAD's energies favour large dipoles more than r²SCAN's do, so it probably exaggerates differences between layers. The slab's free faces can set its gap. The melt's height is fixed by an assumed volume for each oxide, which the added thickness mostly repeats.", "note": "This is one small glass. Its step scatters from glass to glass by 0.6 to 1.2 V, depending on the layer, so only the mean of many is a prediction. A state's shares are as the DFT code divides it among the atoms, and another division would give other shares.", "zero_of_the_shifts": "The blank only adds HfO₂ to HfO₂, which should shift nothing, yet its vacuum step lies 0.26 ± 0.05 V from that of the stack with no layer, for an unknown cause. So the zero of these shifts is unsure by about that much, and those from the blank were mostly more negative than the measured ones.", "threshold_shift_of_all_cells_V": {"mean": -0.326, "standard_error": 0.084, "cells": 125, "mean_from_the_stack_with_no_layer": -0.053}, "r2SCAN": {"vacuum_step_hafnia_less_silica_eV": -2.32, "slab_gap_eV": 1.369, "highest_filled_state_shares": {"O": 0.94, "Si": 0.04, "Hf": 0.0, "La": 0.02, "Mo": 0.0}, "lowest_empty_state_shares": {"O": 0.35, "Si": 0.0, "Hf": 0.05, "La": 0.0, "Mo": 0.6}, "threshold_shift_V": 1.294, "largest_force_left_eV_per_angstrom": 0.942, "dopants": {"La": {"effective_coordination_number": 4.07, "oxygen_bond_angstrom": 2.316, "share_of_its_oxygens_on_Si": 0.38, "share_of_its_oxygens_on_Hf": 0.38}, "Mo": {"effective_coordination_number": 4.2, "oxygen_bond_angstrom": 1.812, "share_of_its_oxygens_on_Si": 0.04, "share_of_its_oxygens_on_Hf": 0.71}}, "Si_O_Si_bridges": 46, "oxygens_on_one_Si": 4, "O_O_bonds": 0}, "structure_from_the_learned_potentials": {"cell_angstrom": [10.5, 10.5, 31.0], "elements": "O Si O Si O O O O O O Si O Si O O O O Si O Si O O O Si O O Si O O O O Si Si Si O O Si O Si O O O O O O O Si Si Si O Si O Si Si O Si O O O O Si O Si Si O O O O O O Si O O Hf O O O O O O O Hf O O Hf O O Hf Hf Hf Hf O O O O O Hf O O O O O Hf O Hf Hf Hf O Hf O Hf Hf O O O Hf O Hf Hf O O O O Hf O O O O O O Hf O O Hf O O Hf O O Hf Hf O O O O O O La O Mo O O Mo O Mo O Mo O Mo O Mo O O O O La O O O O O O O", "tags": "10001100010110110101101110011001111100011100111000100111100001000000010011211212221112221112221121211221212112211211211221221222211222112112221111111111111111111111111111111", "positions_angstrom": [[0.593, 2.093, 12.716], [8.499, 0.38, 6.694], [6.005, 5.307, 8.286], [9.253, 5.872, 7.229], [8.828, 1.672, 11.417], [6.959, 3.502, 10.193], [2.183, 1.842, 8.474], [8.112, 10.235, 8.137], [0.698, 2.908, 6.554], [6.123, 9.074, 9.693], [9.8, 2.844, 7.401], [9.293, 5.802, 10.763], [0.981, 1.974, 9.556], [5.594, 0.103, 7.667], [3.355, 6.307, 11.515], [6.901, 9.433, 12.311], [1.512, 9.627, 8.143], [6.827, 8.48, 11.042], [10.091, 1.973, 8.738], [9.385, 7.234, 10.01], [4.411, 4.219, 10.115], [7.318, 10.379, 5.682], [6.723, 1.032, 9.924], [3.914, 4.79, 11.576], [6.322, 1.928, 12.333], [7.854, 5.862, 6.396], [1.434, 7.113, 6.379], [10.164, 9.936, 12.415], [2.912, 8.416, 10.058], [1.994, 0.681, 6.114], [9.397, 4.352, 7.767], [0.241, 8.428, 12.081], [10.254, 0.957, 11.825], [1.13, 3.514, 12.066], [9.876, 7.262, 12.873], [4.27, 8.803, 12.258], [5.011, 2.874, 6.479], [5.503, 6.865, 6.178], [4.252, 7.87, 6.186], [8.341, 8.305, 10.541], [1.787, 8.245, 12.472], [0.792, 0.74, 10.57], [9.069, 6.907, 8.492], [4.816, 9.271, 5.47], [0.244, 7.988, 10.483], [6.33, 6.95, 11.403], [6.43, 5.942, 12.644], [2.5, 8.381, 8.535], [2.096, 2.129, 6.87], [8.59, 2.023, 6.671], [3.124, 7.934, 11.59], [5.71, 4.23, 5.898], [5.738, 3.947, 9.162], [9.455, 5.758, 12.372], [7.944, 5.413, 12.949], [7.244, 2.075, 11.041], [0.128, 4.664, 12.672], [1.685, 7.072, 7.999], [0.053, 6.23, 6.261], [9.991, 10.393, 6.388], [1.025, 9.971, 6.613], [5.269, 4.807, 12.524], [6.66, 10.376, 8.849], [6.28, 5.552, 6.685], [3.852, 8.416, 7.653], [5.303, 1.534, 5.597], [3.381, 3.003, 6.445], [5.571, 2.79, 8.023], [1.128, 8.597, 5.784], [2.73, 3.87, 12.285], [5.718, 0.02, 6.044], [2.946, 6.941, 5.694], [8.123, 4.404, 18.042], [6.434, 3.355, 17.526], [6.431, 9.237, 23.71], [3.26, 2.76, 19.708], [1.145, 0.072, 21.834], [6.428, 3.99, 23.711], [2.084, 1.47, 16.87], [8.181, 3.664, 25.522], [8.18, 8.916, 25.523], [4.678, 5.105, 24.005], [1.417, 9.752, 14.804], [4.644, 5.369, 21.92], [10.06, 1.515, 21.317], [9.929, 9.238, 23.706], [1.187, 1.222, 25.47], [8.179, 10.353, 23.996], [6.43, 6.895, 21.464], [10.129, 6.591, 21.346], [2.883, 1.572, 21.414], [9.932, 1.264, 23.515], [4.681, 1.222, 25.469], [2.927, 3.991, 23.712], [6.426, 8.358, 19.923], [6.135, 0.574, 19.943], [4.681, 10.352, 23.997], [5.029, 7.024, 16.824], [1.178, 3.662, 25.53], [8.239, 9.935, 18.503], [1.198, 7.94, 21.547], [6.43, 6.514, 23.52], [2.929, 7.768, 25.101], [2.981, 8.125, 19.718], [2.929, 2.515, 25.097], [3.003, 2.989, 17.819], [9.93, 2.518, 25.098], [8.329, 7.73, 21.2], [8.065, 4.196, 20.198], [1.175, 8.915, 25.524], [1.18, 5.103, 24.004], [4.653, 9.411, 20.191], [7.45, 1.713, 17.286], [2.932, 1.268, 23.509], [4.65, 7.913, 21.618], [2.903, 6.723, 21.436], [4.675, 3.662, 25.525], [4.719, 4.233, 20.23], [1.273, 9.377, 20.095], [9.933, 3.987, 23.71], [8.172, 1.225, 25.467], [7.868, 2.672, 21.619], [1.186, 6.475, 25.473], [1.178, 10.354, 23.996], [4.768, 0.09, 21.897], [2.934, 6.518, 23.517], [2.928, 9.243, 23.715], [9.929, 6.514, 23.52], [8.181, 6.474, 25.475], [1.23, 5.45, 21.894], [9.204, 1.253, 18.055], [6.428, 1.265, 23.511], [4.681, 8.912, 25.523], [6.43, 7.766, 25.102], [4.538, 4.326, 17.972], [8.312, 5.336, 21.866], [9.93, 7.77, 25.099], [3.216, 5.596, 19.806], [2.949, 0.144, 19.978], [6.428, 2.517, 25.095], [8.182, 5.104, 24.002], [4.68, 6.472, 25.479], [6.402, 5.512, 20.038], [4.876, 2.585, 21.626], [8.028, 7.207, 18.06], [5.912, 6.736, 14.044], [1.712, 9.003, 17.608], [2.782, 6.645, 17.821], [3.744, 10.256, 15.677], [1.394, 10.305, 16.386], [1.161, 2.577, 21.438], [10.434, 0.372, 19.608], [5.154, 5.907, 15.491], [1.05, 3.344, 10.44], [8.261, 8.348, 19.264], [1.57, 4.403, 17.921], [10.104, 4.553, 17.853], [6.215, 4.513, 15.816], [6.481, 1.421, 21.428], [7.932, 0.22, 21.841], [5.116, 0.162, 16.66], [4.795, 1.97, 17.04], [6.37, 3.081, 19.562], [10.031, 2.958, 17.038], [9.34, 2.605, 19.628], [5.295, 0.078, 13.157], [6.378, 10.333, 15.531], [10.148, 8.062, 19.584], [3.493, 5.418, 15.388], [10.22, 5.842, 16.775], [9.879, 5.274, 19.671], [4.982, 9.6, 18.065], [10.167, 0.185, 16.631]]}, "structure_after_r2SCAN": {"cell_angstrom": [10.5, 10.5, 31.0], "elements": "O Si O Si O O O O O O Si O Si O O O O Si O Si O O O Si O O Si O O O O Si Si Si O O Si O Si O O O O O O O Si Si Si O Si O Si Si O Si O O O O Si O Si Si O O O O O O Si O O Hf O O O O O O O Hf O O Hf O O Hf Hf Hf Hf O O O O O Hf O O O O O Hf O Hf Hf Hf O Hf O Hf Hf O O O Hf O Hf Hf O O O O Hf O O O O O O Hf O O Hf O O Hf O O Hf Hf O O O O O O La O Mo O O Mo O Mo O Mo O Mo O Mo O O O O La O O O O O O O", "tags": "10001100010110110101101110011001111100011100111000100111100001000000010011211212221112221112221121211221212112211211211221221222211222112112221111111111111111111111111111111", "positions_angstrom": [[0.666, 2.108, 12.707], [8.499, 0.38, 6.694], [6.005, 5.307, 8.286], [9.253, 5.872, 7.229], [8.859, 1.694, 11.447], [6.95, 3.491, 10.211], [2.183, 1.842, 8.474], [8.112, 10.235, 8.137], [0.698, 2.908, 6.554], [6.164, 9.069, 9.718], [9.8, 2.844, 7.401], [9.425, 5.829, 10.734], [0.984, 1.972, 9.547], [5.594, 0.103, 7.667], [3.434, 6.357, 11.601], [6.971, 9.427, 12.365], [1.512, 9.627, 8.143], [6.875, 8.504, 11.07], [10.091, 1.973, 8.738], [9.442, 7.271, 9.991], [4.432, 4.258, 10.13], [7.318, 10.379, 5.682], [6.741, 1.017, 9.949], [3.973, 4.841, 11.588], [6.361, 1.928, 12.369], [7.854, 5.862, 6.396], [1.434, 7.113, 6.379], [10.228, 9.961, 12.46], [2.936, 8.391, 10.062], [1.994, 0.681, 6.114], [9.397, 4.352, 7.767], [0.311, 8.466, 12.073], [10.293, 0.978, 11.838], [1.204, 3.521, 12.048], [9.972, 7.266, 12.859], [4.358, 8.853, 12.259], [5.011, 2.874, 6.479], [5.503, 6.865, 6.178], [4.252, 7.87, 6.186], [8.38, 8.297, 10.57], [1.855, 8.309, 12.487], [0.796, 0.743, 10.566], [9.069, 6.907, 8.492], [4.816, 9.271, 5.47], [0.282, 8.058, 10.474], [6.379, 6.97, 11.432], [6.552, 5.896, 12.592], [2.5, 8.381, 8.535], [2.096, 2.129, 6.87], [8.59, 2.023, 6.671], [3.197, 7.986, 11.604], [5.71, 4.23, 5.898], [5.738, 3.947, 9.162], [9.578, 5.766, 12.334], [8.062, 5.377, 12.875], [7.265, 2.065, 11.05], [0.224, 4.676, 12.67], [1.685, 7.072, 7.999], [0.053, 6.23, 6.261], [9.991, 10.393, 6.388], [1.025, 9.971, 6.613], [5.351, 4.826, 12.518], [6.66, 10.376, 8.849], [6.28, 5.552, 6.685], [3.852, 8.416, 7.653], [5.303, 1.534, 5.597], [3.381, 3.003, 6.445], [5.571, 2.79, 8.023], [1.128, 8.597, 5.784], [2.789, 3.918, 12.28], [5.718, 0.02, 6.044], [2.946, 6.941, 5.694], [9.642, 5.383, 18.371], [8.0, 4.275, 17.873], [7.954, 10.357, 23.992], [4.804, 3.813, 19.87], [2.654, 1.155, 22.136], [7.951, 5.11, 23.993], [3.63, 2.464, 17.174], [9.704, 4.784, 25.804], [9.703, 10.035, 25.805], [6.201, 6.224, 24.286], [2.903, 10.902, 14.93], [6.159, 6.468, 22.186], [11.595, 2.564, 21.625], [11.452, 10.358, 23.988], [2.71, 2.342, 25.751], [9.702, 11.473, 24.278], [7.944, 7.955, 21.731], [11.639, 7.668, 21.641], [4.42, 2.698, 21.64], [11.455, 2.384, 23.797], [6.204, 2.342, 25.751], [4.45, 5.111, 23.994], [7.949, 9.373, 20.169], [7.698, 1.614, 20.215], [6.204, 11.472, 24.279], [5.921, 7.708, 16.698], [2.701, 4.782, 25.812], [9.832, 10.924, 18.728], [2.721, 9.021, 21.891], [7.953, 7.634, 23.802], [4.452, 8.888, 25.383], [4.458, 9.196, 20.002], [4.452, 3.635, 25.378], [4.549, 4.068, 17.929], [11.453, 3.638, 25.379], [9.848, 8.82, 21.5], [9.58, 5.252, 20.519], [2.698, 10.035, 25.806], [2.702, 6.222, 24.286], [6.203, 10.504, 20.456], [9.023, 2.663, 17.612], [4.455, 2.388, 23.791], [6.174, 9.02, 21.886], [4.44, 7.805, 21.722], [6.198, 4.782, 25.807], [6.203, 5.293, 20.471], [2.789, 10.45, 20.448], [11.456, 5.107, 23.992], [9.696, 2.345, 25.749], [9.311, 3.826, 21.986], [2.709, 7.594, 25.755], [2.701, 11.474, 24.278], [6.338, 1.218, 22.158], [4.457, 7.638, 23.799], [4.451, 10.362, 23.996], [11.452, 7.634, 23.802], [9.704, 7.594, 25.757], [2.755, 6.543, 22.176], [10.78, 2.28, 18.363], [7.951, 2.384, 23.793], [6.204, 10.032, 25.805], [7.954, 8.886, 25.383], [6.188, 5.333, 18.281], [9.846, 6.433, 22.159], [11.453, 8.89, 25.381], [4.732, 6.671, 20.085], [4.473, 1.192, 20.295], [7.951, 3.637, 25.376], [9.704, 6.224, 24.284], [6.203, 7.591, 25.761], [7.936, 6.54, 20.337], [6.342, 3.699, 21.913], [9.593, 8.186, 18.385], [6.217, 6.684, 14.104], [3.189, 10.034, 17.775], [4.05, 7.772, 18.175], [5.145, 11.131, 15.893], [2.918, 11.356, 16.564], [2.695, 3.663, 21.692], [11.954, 1.405, 19.92], [6.176, 6.187, 15.822], [1.086, 3.341, 10.433], [9.795, 9.378, 19.549], [3.035, 5.455, 18.374], [11.642, 5.574, 18.18], [7.667, 5.259, 16.06], [7.992, 2.538, 21.68], [9.494, 1.375, 22.094], [6.548, 1.107, 16.86], [6.352, 2.933, 17.284], [7.895, 4.055, 19.93], [11.593, 3.984, 17.352], [10.81, 3.6, 19.978], [5.404, 0.094, 13.264], [7.808, 11.143, 15.844], [11.702, 9.075, 19.889], [4.716, 5.188, 16.106], [11.761, 6.855, 17.084], [11.392, 6.307, 19.987], [6.43, 10.628, 18.346], [11.72, 1.265, 16.855]]}, "run_times": ["melt and quench of 2 cells with the learned potential PET-MAD, 64 runs (173 atoms): 2,351 to 5,609 s each on 4 vCPUs (AMD EPYC, Intel Xeon).", "r²SCAN relaxation, 127 runs (173 atoms): 161 to 933 s each on 16 vCPUs (AMD EPYC, Intel Xeon).", "HSE06 single point, 4 runs (173 atoms): 524 to 1,061 s each on 16 vCPUs (AMD EPYC, Intel Xeon)."]}